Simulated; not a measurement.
{"subject": "Segregation of Ti in place of Mo to the (211) twin boundary of MoSi2 (C11b)", "series": ["Guests in place of Mo at the (211) twin boundary of MoSi2 (C11b), in which the guest changes", "Ti in place of Mo at the grain boundaries of MoSi2 (C11b), in which the boundary changes"], "method": "Plane-wave PAW r²SCAN, at a cutoff of 450 eV, with no spin–orbit coupling, zero-point energy or entropy. The periodic cell has 162 sites and one guest for every 0.85 nm² of the boundary, 8.4 Å from its images. Its size is fixed, and its second boundary, whose atoms are held, is 12.9 Å away. The learned potential PET-MAD proposed forms at the boundary from 29 starts. r²SCAN relaxed 3 of those forms, mostly the likeliest to be lowest. The perfect crystal, in a cell of 81 sites, was searched likewise. Throughout, the perfect crystal included, the guest replaces one Mo atom. It may prefer another sort of site, which isn't compared here. A guest beside a vacancy wasn't tried, and a large one may lie lower there. Relaxations ran to 0.015 eV/Å, looser than the program's default, on 4 k-points with a Gaussian smearing of 0.25 eV. Each energy is a single point on 27 k-points, at a smearing of 0.15 eV, with a search for lower electronic states, extrapolated to no smearing. In those the program solves a few k-points and interpolates to the rest, which isn't its default, and the search's trials take a coarser mesh. The other cells' meshes are about as dense. The other methods are such single points on r²SCAN's lowest structures, scaled to their own volume of MoSi2: PBEsol (330 eV, lengths × 0.9978) and RPBE (330 eV, lengths × 1.0101). Neighbours are an element's atoms up to 1.25 times as far as its nearest. A segregation energy is a form's energy less that of the guest's lowest form in the perfect crystal, so a negative one means that the boundary binds it. The perfect crystal's lowest form was also relaxed in r²SCAN in a cell of 432 sites. That changes its lowest energy by -0.06 eV in r²SCAN, -0.03 eV in PBEsol and -0.03 eV in RPBE, and the segregation energies count from there. Whether the guest would dissolve or precipitate isn't tested.", "known_errors": "In our tests on 6 cases in conducting compounds, twice the area moved the lowest segregation energy by 0.03 eV on average (3% of the mean size, and at most 0.05 eV), and the change in the work of separation by 0.02 eV on average (2% of the mean size, and at most 0.03 eV). Harder searches on other potentials found a form over 0.05 eV lower, in the bulk or at the boundary, in 1 of 20 random cases, and on the faces in 1 of 20. The wider cells were of NiAl, RuAl and TiN, the searches were in those, ZrN and TaN, and neither had a silicide or an antisite. In MoSi2 and WSi2 a defect's energy can converge slowly with the cell's size. So a weak binding's sign may differ at a lower coverage. ", "lab_check": "Too few measurements could be compared to pass or fail our segregation energies in conducting compounds. Against the only one, a loosely measured free energy in NiAl, r²SCAN bound the guest too strongly, by 438% of the measured size.", "clean_boundary": {"method": "r²SCAN", "crystal": "C11b", "disorientation_deg": 42.11, "energy_J_m2": 1.551, "excess_volume_A": 0.22, "work_of_separation_J_m2": 3.24, "roomiest_hole_radius_A": 2.23, "roomiest_hole_radius_in_the_bulk_A": 1.73, "repeat_in_coincidence_cells": 1, "found_by": "A search of 886 trials on interatomic potentials, ranked by the learned PET-MAD, varied the grains' slide, the boundary's number of atoms and its repeat, at the crystal's composition. r²SCAN relaxed the lowest candidates, and this is the lowest of those that ended soundly, or the simplest that ties with it."}, "in_the_perfect_crystal": [{"form": "in place of Mo", "r²SCAN": {"site_without_the_guest": {"neighbours": "10 Si at a mean 2.60 Å and 4 Mo at a mean 3.20 Å", "Voronoi_volume_A3": 13.3}, "guest_to_neighbours_A": {"Si": [2.59, 2.59, 2.6, 2.6, 2.6, 2.6, 2.6, 2.6, 2.6, 2.6], "Mo": [3.22, 3.22, 3.22, 3.22]}, "guest_Voronoi_volume_A3": 13.2, "largest_move_of_the_host_A": 0.03, "guest_Bader_charge_e": 1.18}}], "at_the_boundary": [{"form": "in place of Mo, on the plane (the roomiest site)", "such_places_per_nm2": 3.51, "r²SCAN": {"site_without_the_guest": {"neighbours": "10 Si at a mean 2.65 Å and 4 Mo at a mean 3.29 Å", "Voronoi_volume_A3": 14.4}, "guest_to_neighbours_A": {"Si": [2.45, 2.48, 2.62, 2.62, 2.65, 2.65, 2.65, 2.73, 2.73, 2.75], "Mo": [3.29, 3.29, 3.35, 3.35]}, "guest_Voronoi_volume_A3": 14.2, "largest_move_of_the_host_A": 0.04, "guest_Bader_charge_e": 1.21, "segregation_energy_eV": -0.59}}, {"form": "in place of Mo, 1.6 Å from the plane", "such_places_per_nm2": 7.03, "r²SCAN": {"site_without_the_guest": {"neighbours": "9 Si at a mean 2.59 Å and 4 Mo at a mean 3.20 Å", "Voronoi_volume_A3": 14.0}, "guest_to_neighbours_A": {"Si": [2.48, 2.59, 2.6, 2.62, 2.62, 2.65, 2.65, 2.66, 2.69], "Mo": [3.06, 3.22, 3.25, 3.38]}, "guest_Voronoi_volume_A3": 14.5, "largest_move_of_the_host_A": 0.2, "guest_Bader_charge_e": 1.23, "segregation_energy_eV": -0.31}}, {"form": "in place of Mo, 2.9 Å from the plane (the tightest site)", "such_places_per_nm2": 7.03, "r²SCAN": {"site_without_the_guest": {"neighbours": "9 Si at a mean 2.59 Å and 4 Mo at a mean 3.21 Å", "Voronoi_volume_A3": 13.7}, "guest_to_neighbours_A": {"Si": [2.46, 2.58, 2.59, 2.59, 2.59, 2.61, 2.61, 2.62, 2.64], "Mo": [3.18, 3.22, 3.24, 3.26]}, "guest_Voronoi_volume_A3": 13.7, "largest_move_of_the_host_A": 0.05, "guest_Bader_charge_e": 1.2, "segregation_energy_eV": -0.16}}], "lowest_form": {"segregation_energy_eV": {"r²SCAN": -0.59, "PBEsol": -0.52, "RPBE": -0.5}, "agreement": "The methods agree on the sign. In r²SCAN, PBEsol and RPBE the boundary binds the guest. They span 0.09 eV, or 15% of the largest."}, "cohesion": {"method": "The cell is parted at the weakest cut that was found for the clean boundary (others may be as weak) by 13 Å of vacuum, with a dipole correction, and relaxed. The change in the work of separation is the guest's energy on the faces less that in its lowest form at the boundary (Rice and Wang's measure), so a positive one strengthens it and a negative one embrittles it. This is ideal brittle parting, with no plasticity, and it matters only as far as the guest gathers there. r²SCAN relaxed 2 of the potential's forms on the faces.", "lab_check": "Too few measurements could be compared to pass or fail our changes to cohesion in conducting compounds. r²SCAN had the right sign for 0 of 2 guests that mechanical tests find to strengthen NiAl's boundaries, or for 2 of 2 with the guest left where the cut finds it. No other compound was checked.", "with_the_guest_in_its_lowest_form_on_or_just_under_either_face": {"form": "in place of Mo, 0.3 Å beneath the outermost plane of a face that ends in Mo and Si", "r²SCAN": {"site_without_the_guest": {"neighbours": "7 Si at a mean 2.55 Å and 2 Mo at a mean 3.15 Å"}, "guest_to_neighbours_A": {"Si": [2.56, 2.57, 2.6, 2.61, 2.62, 2.67, 2.69], "Mo": [3.28, 3.28]}, "largest_move_of_the_host_A": 0.11, "guest_Bader_charge_e": 1.26, "change_in_work_function_eV": -0.19, "segregation_energy_eV": -0.82}, "change_in_work_of_separation_eV_per_guest": {"r²SCAN": -0.23, "PBEsol": -0.23, "RPBE": -0.21}, "at_this_coverage": {"r²SCAN": {"J_m2": -0.04, "percent_of_the_clean_work": -1.3}}, "agreement": "The methods agree on the sign. In r²SCAN, PBEsol and RPBE it lowers the work of separation of the boundary. They span 0.02 eV, or 9% of the largest."}, "with_the_guest_left_where_that_cut_finds_it": "the same form"}, "structure": {"about": "The lowest form at the boundary, relaxed in r²SCAN, in Å, from the guest outwards. The boundary is normal to z.", "cell": [[9.307, 3.974, 0.0], [-2.864, 7.948, 0.0], [0.0, 0.0, 25.791]], "atoms": "Ti 0.00 0.00 0.00; Si 1.95 1.49 0.00; Si -0.19 -2.47 0.00; Si 0.80 -1.54 -1.97; Si 0.80 -1.54 1.97; Si -2.01 1.21 1.22; Si -2.36 -1.20 0.00; Si -2.01 1.21 -1.22; Si 0.76 0.98 2.44; Si 0.76 0.99 -2.44; Si -0.23 2.74 0.00; Mo -1.34 -0.41 -2.98; Mo -1.34 -0.42 2.98; Mo 2.95 -0.17 1.58; Mo 2.95 -0.17 -1.58; Si -1.37 -2.99 -2.44; Si -1.37 -2.99 2.44; Si 2.98 -2.76 -1.23; Si 2.98 -2.76 1.23; Si -1.32 2.16 3.43; Si -1.32 2.17 -3.43; Si 2.95 2.43 1.99; Si 2.95 2.43 -1.99; Mo -4.22 -0.18 -1.57; Mo -4.22 -0.18 1.57; Mo -2.14 -3.97 0.00; Mo 0.80 -4.16 -1.57; Mo 0.80 -4.16 1.57; Mo 2.16 4.00 0.00; Mo 1.52 -0.68 4.34; Mo 1.52 -0.67 -4.34; Mo 0.82 3.56 2.96; Mo 0.82 3.56 -2.96; Si 4.77 -1.19 0.00; Si -4.17 -2.76 -1.23; Si -4.17 -2.76 1.23; Si -3.46 -1.81 -3.43; Si -3.46 -1.81 3.43; Si -4.20 2.42 1.99; Si -4.20 2.42 -1.98; Si -3.50 0.72 3.85; Si -3.50 0.72 -3.85; Si 1.51 -3.25 -3.84; Si 1.51 -3.25 3.84; Si -0.62 -2.08 -4.83; Si -0.62 -2.09 4.83; Si -0.63 0.46 -5.26; Si -0.63 0.46 5.26; Si 3.69 -1.81 -3.42; Si 3.69 -1.81 3.43; Si 3.66 0.72 3.85; Si 3.66 0.72 -3.85; Si 1.53 1.89 4.82; Si 1.53 1.89 -4.82; Si -5.19 1.49 0.00; Si 2.92 4.96 2.45; Si 2.92 4.96 -2.45; Mo -3.48 -4.39 -2.95; Mo -3.48 -4.39 2.95; Mo -0.63 -4.65 -4.34; Mo -0.63 -4.65 4.34; Mo -2.78 -0.94 -5.76; Mo -2.78 -0.94 5.76; Mo -0.63 3.04 5.76; Mo -0.63 3.04 -5.76; Mo 3.67 3.30 4.34; Mo 3.67 3.30 -4.34; Si -2.78 -3.52 -5.26; Si -2.78 -3.52 5.26; Si -2.77 1.64 -6.21; Si -2.77 1.64 6.21; Si 2.24 -2.33 -6.21; Si 2.24 -2.33 6.21; Si 1.51 4.43 5.26; Si 1.51 4.43 -5.26; Si 2.23 0.20 6.68; Si 2.23 0.20 -6.68; Mo 0.09 -1.19 -7.15; Mo 0.09 -1.20 7.15; Mo 4.38 -0.94 -5.76; Mo 4.38 -0.94 5.76; Si -5.63 1.89 -4.83; Si -5.63 1.89 4.83; Si 0.09 -3.77 -6.68; Si 0.09 -3.77 6.68; Si 0.10 1.39 7.64; Si 0.10 1.39 -7.64; Si 4.39 1.64 6.21; Si 4.39 1.64 -6.21; Mo 2.24 2.78 7.15; Mo 2.24 2.78 -7.15; Si -4.92 0.20 -6.68; Si -4.92 0.20 6.68; Si -2.05 -2.59 -7.64; Si -2.05 -2.59 7.64; Si -2.06 -0.05 -8.07; Si -2.06 -0.05 8.07; Si 0.08 3.93 8.07; Si 0.08 3.93 -8.07; Mo -2.06 -5.17 -7.15; Mo -2.06 -5.17 7.15; Mo -2.06 2.51 -8.57; Mo -2.06 2.51 8.57; Mo 2.95 -1.46 -8.57; Mo 2.95 -1.46 8.57; Si 0.78 -0.33 9.47; Si 0.78 -0.32 -9.47; Si 0.81 -2.85 -9.05; Si 0.81 -2.86 9.05; Si 5.09 -0.05 -8.07; Si 5.09 -0.05 8.07; Si 2.96 1.12 -9.05; Si 2.96 1.12 9.05; Si 2.24 5.36 7.64; Si 2.24 5.36 -7.64; Mo -4.21 -1.46 -8.57; Mo -4.21 -1.46 8.57; Si -4.20 1.12 -9.05; Si -4.20 1.12 9.05; Mo -1.35 -1.72 9.96; Mo -1.35 -1.72 -9.96; Mo 0.80 2.26 9.96; Mo 0.80 2.26 -9.96; Si -1.37 -4.30 -9.47; Si -1.37 -4.30 9.47; Si 2.93 3.65 9.47; Si 2.93 3.65 -9.47; Si -1.31 0.85 10.45; Si -1.31 0.85 -10.45; Si -3.46 -3.12 10.45; Si -3.46 -3.12 -10.45; Si -3.49 -0.59 -10.90; Si -3.49 -0.59 10.90; Si -1.34 3.39 -10.90; Si -1.34 3.39 10.90; Si 3.67 -0.59 -10.90; Si 3.67 -0.59 10.90; Si 0.84 4.83 10.45; Si 0.84 4.83 -10.45; Mo 1.53 -1.96 11.33; Mo 1.53 -1.96 -11.33; Mo 5.81 -1.72 9.96; Mo 5.81 -1.72 -9.96; Si 1.49 0.63 11.67; Si 1.49 0.63 -11.67; Mo -3.48 2.01 11.33; Mo -3.48 2.01 -11.33; Mo 3.68 2.01 11.33; Mo 3.68 2.01 -11.33; Si -0.66 -3.35 11.67; Si -0.66 -3.35 -11.67; Si -0.30 -0.94 -12.90; Mo -0.55 1.82 -12.90; Si 3.64 4.60 11.67; Si 3.64 4.60 -11.67; Si -2.51 0.34 -12.90; Mo -2.70 -2.15 -12.90; Si 1.84 3.03 -12.90; Si -0.36 4.32 -12.90; Si 4.65 0.34 -12.90; Mo 4.46 -2.15 -12.90; Si -2.45 -4.91 -12.90"}, "run_times": ["relaxations with the learned potential PET-MAD, which propose the guest's sites, 3 runs (81 to 162 atoms): 56 to 167 s each on 16 vCPUs (AMD EPYC).", "r²SCAN relaxation, 12 runs (81 to 162 atoms): 53 to 523 s each on 8 vCPUs (AMD EPYC, AMD EPYC 9755, Intel Xeon).", "r²SCAN single point, with a search for lower electronic states, in the DFT code, 4 runs (81 atoms): 231 to 467 s each on 8 vCPUs (AMD EPYC).", "PBEsol stresses of the perfect crystal, for its lattice, in the DFT code (3 atoms): 20 s on 16 vCPUs (AMD EPYC).", "PBEsol single point, with a search for lower electronic states, in the DFT code, 4 runs (81 atoms): 114 to 191 s each on 8 vCPUs (AMD EPYC, Intel Xeon).", "RPBE stresses of the perfect crystal, for its lattice, in the DFT code (3 atoms): 19 s on 16 vCPUs (AMD EPYC).", "RPBE single point, with a search for lower electronic states, in the DFT code, 4 runs (81 atoms): 134 to 219 s each on 8 vCPUs (AMD EPYC, Intel Xeon).", "r²SCAN single point, with a search for lower electronic states, in the DFT code, 2 runs (162 atoms): 27 to 47 s each on one H200.", "r²SCAN single point, with a search for lower electronic states, in the DFT code, 4 runs (162 atoms): 729 to 1,261 s each on 16 vCPUs (AMD EPYC, AMD EPYC 9755, Intel Xeon 6975P-C).", "PBEsol single point, with a search for lower electronic states, in the DFT code, 4 runs (162 atoms): 213 to 1,530 s each on 16 vCPUs (AMD EPYC, Intel Xeon, Intel Xeon 6975P-C).", "RPBE single point, with a search for lower electronic states, in the DFT code, 4 runs (162 atoms): 212 to 515 s each on 16 vCPUs (AMD EPYC, Intel Xeon).", "rev-vdW-DF2 stresses of the perfect crystal, for its lattice, in the DFT code (3 atoms): 36 s on 16 vCPUs (Intel Xeon).", "rev-vdW-DF2 single point, with a search for lower electronic states, in the DFT code, 2 runs (81 atoms): 227 to 248 s each on 8 vCPUs (AMD EPYC, Intel Xeon).", "r²SCAN relaxation (432 atoms): 17 s on one H100.", "r²SCAN single point, with a search for lower electronic states, in the DFT code, 2 runs (432 atoms): 69 to 109 s each on one H100.", "PBEsol single point, with a search for lower electronic states, in the DFT code, 2 runs (432 atoms): 28 to 30 s each on one H100.", "RPBE single point, with a search for lower electronic states, in the DFT code, 2 runs (432 atoms): 31 to 33 s each on one H100.", "rev-vdW-DF2 single point, with a search for lower electronic states, in the DFT code, 2 runs (432 atoms): 33 to 35 s each on one H100."]}